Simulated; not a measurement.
{"formula": "Pd3PtCu6", "space_group": "P2_1/m", "property": "plasma frequency and Fermi velocity", "method": {"name": "r²SCAN", "program": "The DFT code and BoltzTraP2 26.3.1", "known_error": "In our tests on 28 metals, its plasma frequencies missed the measured ones by 13% in the median and were mostly too high, most of all in the magnets Fe and FeSn, at 1.7 and 2.6 times the measured."}, "notes": ["BoltzTraP2 interpolated the bands from 12496 irreducible k-points. The sums over the Fermi surface are at 300 K, without spin–orbit coupling. The plasma frequency is Drude's, unscreened. All electrons are taken to have one mean free path λ, which isn't calculated. Correlations that make electrons heavier are left out."], "structure": {"cell": {"a": 7.25, "b": 4.184, "c": 8.861, "beta": 105.55}, "sites": [["Pd", "2e", 0.0496, 0.25, 0.4008], ["Pd", "2e", 0.2504, 0.25, 0.0026], ["Pd", "2e", 0.85, 0.25, 0.8004], ["Pt", "2e", 0.45, 0.25, 0.604], ["Cu", "2e", 0.1561, 0.25, 0.7058], ["Cu", "2e", 0.3544, 0.25, 0.2998], ["Cu", "2e", 0.5454, 0.25, 0.9034], ["Cu", "2e", 0.6472, 0.25, 0.1995], ["Cu", "2e", 0.748, 0.25, 0.4945], ["Cu", "2e", 0.9418, 0.25, 0.103]], "relaxed_in": "r²SCAN", "starting_structure": "a calculated one from the Alexandria database"}, "values": {"plasma_frequency_eV": 4.98, "rms_fermi_velocity_1e5_m_per_s": 7.22, "resistivity_times_mean_free_path_1e-16_ohm_m2": 15.0, "lowest_plasma_frequency_eV": 4.83, "highest_plasma_frequency_eV": 5.22, "resistivity_times_mean_free_path_along_best_axis_1e-16_ohm_m2": 13.9, "resistivity_times_mean_free_path_along_worst_axis_1e-16_ohm_m2": 15.9}, "ground_state": {"method": "r²SCAN", "program": "dft", "energy_above_hull_meV_per_atom": 15, "magnetic_order": "none"}, "notes_on_the_results": {"notes": ["The plasma frequency is 5.22 eV at 9° from c, 4.87 along b and 4.83 at 9° from the normal to the bc plane, with a root mean square of 4.98. On their own k-mesh, these sums have 0.24 states per eV and atom at the Fermi level.", "The resistivity times λ is 13.9 × 10⁻¹⁶ Ω m² at 16° from c, 15.4 along b and 15.9 at 16° from the normal to the bc plane, with a harmonic mean of 15.0."]}, "run_times": {"this_property": ["r²SCAN single point with band energies, 53 runs (20 atoms, 168 k-points): from 42 s (bands at 403 k-points) to 2.5 min (bands at 430 k-points) on 16 vCPUs, summing to 82 min.", "BoltzTraP2, band interpolation and Boltzmann transport, 4 runs (20 atoms): from 9 s (10 bands, 84 irreducible k-points) to 22 s (10 bands, 1,638 irreducible k-points) on 4 vCPUs (AMD EPYC), summing to 54 s.", "BoltzTraP2, band interpolation and Boltzmann transport, 2 runs (20 atoms): 74 s (10 bands, 4,433 irreducible k-points) and 7.7 min (12 bands, 12,496 irreducible k-points) on 32 vCPUs (AMD EPYC).", "Together these used 27 vCPU-hours."]}}